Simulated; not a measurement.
{"formula": "NiRh4CuGa2", "space_group": "P4/mmm", "property": "magnetic ground state among collinear orders", "method": {"name": "r²SCAN", "program": "dft", "known_error": "On metals of V to Ni other than oxides and halides in our tests, it told rightly whether a magnet has a net moment or is an antiferromagnet in 82 of 96, made strong magnets' net moments 14% too large on average, and gave moments to 13 of 22 that have no magnetic order. Its competing phases and elements may have used any of our builds. Put on one zero, their energies agreed within 0.13 meV per atom in nine of ten, but about one magnetic run in fifty ended in another state."}, "notes": ["The moments are spins alone, and a site's is that within a sphere whose radius is about 0.4 of its atom's shortest bond.", "Moments that are too large can reverse the polarisation's sign, as they do in iron.", "In our tests r²SCAN made most magnetic metals' net moments too large, a few by over half. A weak moment can be several times too large, and even a large one may not be real."], "caution": "Some of these results are doubtful; see the notes after them.", "structure": {"cell": {"a": 4.189, "c": 5.939}, "sites": [["Ni", "1a", 0, 0, 0], ["Rh", "4i", 0, 0.5, 0.2474], ["Cu", "1d", 0.5, 0.5, 0.5], ["Ga", "1b", 0, 0, 0.5], ["Ga", "1c", 0.5, 0.5, 0]], "relaxed_in": "r²SCAN", "starting_structure": "a calculated one from the Open Quantum Materials Database"}, "values": {"magnetic_order": "ferromagnetic", "kind_of_order_is_decided_in_this_method": true, "net_moment_μB_per_formula_unit": 2.44, "magnetisation_T": 0.27, "site_moments_μB": {"Ni": 1.15, "Rh": 0.36}, "spin_polarisation_at_fermi_level_percent": -11, "list_of_orders": [{"order": "parallel spins", "energy_meV_per_magnetic_atom": 0}, {"order": "spins opposed in none of the Ni–Ni pairs at 4.19 Å and 1/6 at 5.93 Å", "energy_meV_per_magnetic_atom": 12.8}, {"order": "spins opposed in none of the Ni–Ni pairs at 4.19 Å and 1/3 at 5.93 Å", "energy_meV_per_magnetic_atom": 55}, {"order": "spins opposed in all of the Ni–Ni pairs at 4.19 Å and none at 5.93 Å", "energy_meV_per_magnetic_atom": 65}]}, "ground_state": {"method": "r²SCAN", "program": "dft", "energy_above_hull_meV_per_atom": 9}, "notes_on_the_results": {"notes": ["By their coarse meshes of k-points, the list's energies can be several meV off.", "The polarisation is averaged over about 0.1 eV, and is negative since it favours the minority spin.", "This is the lowest state found from nine collinear starts. The list's distances and energies, per Ni, are from rougher runs with fewer k-points, on the structure relaxed from parallel spins. With the two compared states relaxed and with the full k-points, the best other state of short period (spins opposed in none of the pairs at 4.19 Å and 1/3 at 5.93 Å) lies 63 meV per Ni higher. An order that turns over less often, as with two layers up and two down, or unevenly, as with one spin in four, lies closer to parallel spins, at +24 meV per Ni with the full k-points, but isn't counted as the best other state. The list leaves out further states, from +91 up."]}}